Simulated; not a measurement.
{"formula": "Sc5Sn3", "space_group": "P6_3/mcm", "property": "relaxed structure and ground state", "method": {"name": "r²SCANh", "program": "dft", "in_general": "The crystal is relaxed with density functional theory in a plane-wave PAW code, using r²SCANh, a hybrid of r²SCAN with a tenth of exact exchange, with spin. DFT starts from a learned potential's guess (PET-MAD or PET-OMat) where that lies near the starting structure, and from the starting structure too where the guess goes far. A few collinear magnetic orders are tried wherever a moment survives, and the relaxation keeps the starting symmetry unless such an order lowers it. All this is at 0 K, for perfectly ordered crystals, without zero-point energy, spin–orbit coupling, a Hubbard U or long-range dispersion forces. Here r²SCAN relaxes each crystal first and searches its magnetic orders. r²SCANh then relaxes it again on a coarser k-mesh, and its energy is corrected to the usual mesh by the change that r²SCAN shows between the two. That leaves an error of about 2 meV per atom in an insulator, and up to 20 in a metal. Where both functionals give a crystal no moments and a gap of over 0.15 eV, and r²SCAN shows that the coarser mesh displaces its structure, that is corrected in the same way."}, "notes": ["r²SCANh began from r²SCAN's result, and ran on a coarser k-mesh. Its energy is corrected to the usual mesh by the change that r²SCAN shows between the two, which in a metal leaves it uncertain by 5 to 20 meV per atom."], "values": {"volume_Å3_per_atom": 23.31, "density_g_per_cm3": 5.17, "formation_energy_eV_per_atom": -0.765, "band_gap_eV": 0.0, "magnetic_order": "none"}, "structure": {"cell": {"a": 8.407, "c": 6.093}, "sites": [["Sc", "4d", "1/3", "2/3", 0], ["Sc", "6g", 0.2371, 0, 0.25], ["Sn", "6g", 0.6061, 0, 0.25]], "relaxed_in": "r²SCANh", "starting_structure": "a measured one from the Crystallography Open Database", "before_relaxation": {"space_group": "P6_3/mcm", "cell": {"a": 8.35, "c": 6.055}, "sites": [["Sc", "4d", "1/3", "2/3", 0], ["Sc", "6g", 0.2376, 0, 0.25], ["Sn", "6g", 0.6049, 0, 0.25]]}}, "measured": ["Measured at an unlisted temperature: a = 8.350 Å and c = 6.055 Å (Derkach et al., Zeitschrift für Kristallographie - New Crystal Structures 212, 290, 1997; COD 8104090). The relaxed volume is 2.0% larger. In the measured cell, the relaxed fractional coordinates put every atom within 0.01 Å of its measured place."], "notes_on_the_results": {"notes": ["Relaxed Sc₅Sn₃: space group P6_3/mcm, 16 atoms in the primitive cell, 23.31 Å³ per atom, 5.17 g/cm³", "Neighbours: Sc1 has 6 Sn at 3.00 Å and 8 Sc (2 at 3.05 and 6 at 3.62 Å). Sc2 has 5 Sn (2 at 2.89, 1 at 3.10 and 2 at 3.32 Å) and 10 Sc (2 at 3.45, 4 at 3.62 and 4 at 3.64 Å). Sn has 9 Sc at 2.89 to 3.32 Å and 2 Sn at 3.53 Å.", "Formation energy: −0.765 eV per atom, from hcp Sc (space group P6_3/mmc, ferromagnetic in the lowest state that our search found in r²SCANh, unlike the real metal; the moments lower it by about 75 meV per atom) and grey Sn (space group Fd-3m).", "Magnetism: no moments. No lower state with moments came from a search in r²SCAN.", "r²SCAN had relaxed the crystal to 23.41 Å³ per atom.", "Band gap (r²SCANh): none, so it is a metal."]}, "run_times": {"this_calculation": ["r²SCAN single point, 10 runs (16 atoms): from 7 s (36 k-points) to 85 s (150 k-points, spin-polarised, light settings) on 4 vCPUs, summing to 5.3 min.", "r²SCAN single point, 6 runs (16 atoms, spin-polarised): from 20 s to 67 s (both of those: 150 k-points, light settings) on 16 vCPUs, summing to 3.8 min.", "r²SCAN relaxation (16 atoms, 150 k-points, 5 steps): 12 s on 16 vCPUs (AMD EPYC).", "r²SCANh relaxation (16 atoms, 36 k-points, 4 steps): 11 min on 16 vCPUs (Intel Xeon).", "Together these used 4.2 vCPU-hours."]}}